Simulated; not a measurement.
{"formula": "Cr2Rh3Pt4", "space_group": "C2/m", "property": "relaxed structure and formation energy", "method": {"name": "r²SCAN", "program": "dft", "known_error": "On magnetic metals in our tests, it missed measured formation enthalpies by 0.08 eV per atom and volumes by 2% on average. Its competing phases and elements may have used any of our builds. Put on one zero, their energies agreed within 0.13 meV per atom in nine of ten, but about one magnetic run in fifty ended in another state."}, "notes": ["A learned potential took the relaxation's first steps, and DFT finished it. No distortion of lower symmetry was looked for, except any that an order of spins or orbitals brings, so the crystal may be unstable against one.", "The values with spin–orbit coupling rest on a further run, with no atom moved and the spins started along c. All the others leave it out.", "The hull is built from a list of measured and predicted phases of these elements, in the same method. Most of those were relaxed by a learned potential and then loosely by DFT, which in a few left the potential's cell as it was.", "In our tests the cohesive energies of 22 transition metals missed by 0.4 eV per atom on average, and a compound carries its elements' errors in proportion.", "The states at the Fermi level are averaged over about 0.1 eV.", "A label such as Rh1 counts that element's sites, in the structure's order.", "The formation energy is relative to antiferromagnetic bcc Cr, fcc Rh and fcc Pt.", "Our list of phases has no other structure of this formula, so none was compared.", "r²SCAN puts the magnetic metals Cr, Fe and Co too low in energy beside many of their compounds, so one that has been made can seem unstable, most of all where that element is among its competing phases. In our tests, the formation energies of CoSb, Co₂P, Zr₂Co, HfCo₂, FeGe, FeSi and Cr₃Si lay about 0.1 to 0.2 eV per atom above measured ones, but those of Pt's alloys with Cr or Fe (CrPt₃, FePt, FePt₃ and Fe₃Pt) lay about as far below.", "r²SCAN can give a metal moments that are too large, or that the real one lacks, and can choose the wrong order."], "structure": {"cell": {"a": 8.637, "b": 3.859, "c": 8.169, "beta": 108.57}, "sites": [["Cr", "4i", 0.3336, 0, 0.7755], ["Rh", "2a", 0, 0, 0], ["Rh", "4i", 0.3327, 0, 0.4524], ["Pt", "4i", 0.003, 0, 0.6701], ["Pt", "4i", 0.3324, 0, 0.1096]], "relaxed_in": "r²SCAN", "before_relaxation": {"source": "a calculated one from the Alexandria database", "space_group": "C2/m", "cell": {"a": 8.658, "b": 3.888, "c": 8.196, "beta": 108.41}, "sites": [["Cr", "4i", 0.3331, 0, 0.7757], ["Rh", "2a", 0, 0, 0], ["Rh", "4i", 0.3323, 0, 0.4507], ["Pt", "4i", 0.0008, 0, 0.6692], ["Pt", "4i", 0.3331, 0, 0.1098]]}}, "values": {"formation_energy_eV_per_atom": -0.228, "energy_above_hull_meV_per_atom": 47, "cohesive_energy_eV_per_atom": 5.34, "band_gap_eV": 0.0, "states_at_fermi_level_per_eV_per_atom": 1.11, "unenhanced_sommerfeld_coefficient_mJ_per_K2_per_mol_of_atoms": 2.61, "density_g_per_cm3": 15.35, "volume_Å3_per_atom": 14.34, "magnetic_order": "antiferromagnetic", "kind_of_order_is_decided_in_this_method": true, "net_moment_μB_per_formula_unit": 0.0, "formation_energy_with_spin_orbit_eV_per_atom": -0.225, "band_gap_with_spin_orbit_eV": 0.0, "states_at_fermi_level_with_spin_orbit_per_eV_per_atom": 1.13, "dimensions_of_bonding": 3, "is_polar": false, "nearest_neighbours_Å": {"Cr–Rh": 2.64, "Rh–Pt": 2.7, "Pt–Pt": 2.71}, "neighbours": {"Cr": "5 Rh (1 at 2.64, 2 at 2.73 and 2 at 2.75 Å) and 7 Pt at 2.71 to 2.74 Å [cuboctahedron]", "Rh1": "8 Pt (2 at 2.70, 2 at 2.72 and 4 at 2.73 Å) and 4 Cr at 2.73 Å [cuboctahedron]", "Rh2": "3 Cr (1 at 2.64 and 2 at 2.75 Å), 3 Rh (2 at 2.66 and 1 at 2.74 Å) and 6 Pt at 2.72 to 2.80 Å [cuboctahedron]", "Pt1": "6 Rh at 2.70 to 2.76 Å, 3 Cr (1 at 2.71 and 2 at 2.72 Å) and 3 Pt (2 at 2.71 and 1 at 2.76 Å) [cuboctahedron]", "Pt2": "4 Pt at 2.71 Å, 4 Rh (1 at 2.72, 2 at 2.73 and 1 at 2.80 Å) and 4 Cr (2 at 2.73 and 2 at 2.74 Å) [cuboctahedron]"}, "shortest_distances_of_other_pairs_Å": {"Cr–Cr": 3.86}, "lowest_mixture_of_other_formulas": [{"formula": "CrPt2", "space_group": "I4/mmm", "share_of_atoms": 0.667, "formation_energy_eV_per_atom": -0.413, "structure_is_from": "our own calculations"}, {"formula": "Rh", "share_of_atoms": 0.333}], "energy_above_that_mixture_meV_per_atom": 47}, "run_times": {"relaxation_and_ground_state": ["The learned potential PET-OMat, first guess at the structure, which DFT may not use (9 atoms): 9 s on 4 vCPUs (AMD EPYC).", "r²SCAN single point (9 atoms, 72 k-points, spin-polarised): 32 s on 4 vCPUs (AMD EPYC).", "r²SCAN single point (9 atoms, 320 k-points, spin-polarised, light settings): 29 s on 16 vCPUs (AMD EPYC).", "r²SCAN relaxation, 2 runs (spin-polarised, 5 steps): 21 s (9 atoms, 300 k-points) and 25 s (18 atoms, 150 k-points) on 16 vCPUs (AMD EPYC).", "r²SCAN single point (9 atoms, 320 k-points, light settings): 14 s on 4 vCPUs (AMD EPYC).", "r²SCAN single point, 15 runs (spin-polarised): from 8 s (9 atoms, 320 k-points, light settings) to 49 s (18 atoms, 192 k-points, light settings) on 16 vCPUs, summing to 5.9 min.", "r²SCAN single point with band energies (18 atoms, 350 k-points, bands at 261 k-points, spin-polarised): 48 s on 16 vCPUs (AMD EPYC).", "r²SCAN single point with density of states (18 atoms, 72 k-points, 576-point k-mesh for the density of states, spin-polarised): 43 s on 16 vCPUs (AMD EPYC).", "r²SCAN+SOC single point with density of states (18 atoms, 72 k-points, 576-point k-mesh for the density of states): 2.3 min on 16 vCPUs (AMD EPYC).", "Together these used 3.0 vCPU-hours."]}}